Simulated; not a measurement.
{"formula": "EuRhIn2", "space_group": "Cmcm", "property": "magnetic ordering temperature, exchange couplings and magnons", "method": {"name": "r²SCAN+U (U = 5.4 eV on Eu) linear response, with a classical Monte Carlo", "program": "The DFT code and UppASD 6.0.2"}, "notes": ["The spins are turned slightly, with all the electrons free to relax, and the energy is mapped on E = −Σ J e·e over pairs of unit vectors, so a positive J favours parallel spins.", "The Curie–Weiss temperature is much rougher than an ordering temperature, and can have the wrong sign where couplings compete.", "A coupling's neighbours are the number of such pairs that an atom of its first site has, on average.", "The remaining notes are on the crystal's structure and ground state.", "r²SCAN puts Eu's filled 4f levels too high, which narrows the gap of a compound of divalent Eu or closes it, and its volume can be 5% too small. It also binds trivalent Eu too weakly, by about 0.6 eV for each Eu atom beyond its usual error, in our test against measurement.", "r²SCAN can choose the wrong magnetic order in a metal."], "caution": "Some of these results are doubtful; see the notes after them.", "structure": {"cell": {"a": 4.379, "b": 10.414, "c": 8.023}, "sites": [["Eu", "4c", 0, 0.0625, 0.25], ["Rh", "4c", 0, 0.7848, 0.25], ["In", "8f", 0, 0.3494, 0.052]], "relaxed_in": "r²SCAN", "starting_structure": "a calculated one from the Materials Project"}, "values": {"curie_temperature_K": 29, "mean_field_temperature_K": 35, "curie_weiss_temperature_K": 35, "model_keeps_the_order": true, "magnon_bandwidth_meV": 4.8, "mean_spins_with_what_they_induce_μB": {"Eu": 7.12}, "chief_couplings": [{"pair": "Eu–Eu", "distance_Å": 4.22, "neighbours": 2, "J_meV": 0.95}, {"pair": "Eu–Eu", "distance_Å": 4.38, "neighbours": 2, "J_meV": -0.65}, {"pair": "Eu–Eu", "distance_Å": 5.65, "neighbours": 4, "J_meV": 0.48}, {"pair": "Eu–Eu", "distance_Å": 6.01, "neighbours": 4, "J_meV": 0.11}, {"pair": "Eu–Eu", "distance_Å": 6.08, "neighbours": 4, "J_meV": 1.05}, {"pair": "Eu–Eu", "distance_Å": 8.63, "neighbours": 4, "J_meV": 0.58}, {"pair": "Eu–Eu", "distance_Å": 8.76, "neighbours": 2, "J_meV": -0.37}]}, "ground_state": {"method": "r²SCAN", "program": "dft", "energy_above_hull_meV_per_atom": 0, "magnetic_order": "ferromagnetic"}, "notes_on_the_results": {"notes": ["Europium's couplings are weak, so they can be sensitive to the PAW data, to the U, and to the orbitals on which that acts, which here are orthogonalised pseudo-atomic ones.", "In this calculation it is a metal.", "All of one atom's couplings add up to: Eu +9.09 meV. The model fades them out between 12 and 24 Å, and each sum is of the faded ones, though the chief couplings are given whole.", "In the model this order is stable against every small turn, so no spiral, canting or other order lies lower. But the DFT code, with all the couplings that its k-mesh gives and none faded out, warned that the order is unstable. So it is doubtful that the order holds, though the model keeps it.", "Couplings that oppose this order cancel 36% of those that favour it. The Monte Carlo's figure is sensitive to errors in that share.", "The magnons are from linear spin-wave theory without anisotropy, and the stiffness D of ħω = Dq² is 19 meV Å², the geometric mean of three principal values that run from 12 to 36. That is an exchange stiffness A of 0.60 pJ/m. But the long waves depend too much on distant couplings for that to be given as a value. The higher magnons would be broadened by the electrons' spin flips.", "The response is on a k-mesh of 648 points, with a smearing of 0.1 eV.", "A metal's distant couplings converge slowly. In our test on 142 metals of up to 16 atoms, by the force theorem, a k-mesh 1.5 times as fine, with the couplings faded out by 36 Å, changed the mean-field temperature by a median 1%. It changed those stiffnesses and magnon speeds that we would give as values by a median 3%, and one in ten by over 14%, and it reversed the order's stability against small turns in 9 of the metals.", "The remaining notes are on the crystal's structure and ground state.", "Learned potentials relaxed some other structures of this formula and put them higher, and DFT didn't calculate them, so one may still be lower."]}, "run_times": {"this_property": ["r²SCAN+U single point (8 atoms, 80 k-points, spin-polarised, light settings): 16 s on 4 vCPUs (AMD EPYC).", "r²SCAN+U single point with exchange couplings (8 atoms, 648 k-points, spin-polarised): 14 min on 16 vCPUs (Intel Xeon).", "UppASD, classical Heisenberg Monte Carlo temperature scan with the model's ground state and spin waves (2 spins and 638 couplings per cell, supercells of some thousands of spins): 4.8 min on 2 vCPUs (AMD EPYC).", "Together these used 3.9 vCPU-hours."]}}